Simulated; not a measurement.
{"formula": "CrSnS3", "space_group": "P2_1/m", "property": "magnetic ground state among collinear orders", "method": {"name": "r²SCAN+rVV10", "program": "dft", "known_error": "On metals of V to Ni other than oxides and halides in our tests, it told rightly whether a magnet has a net moment or is an antiferromagnet in 82 of 96, made strong magnets' net moments 14% too large on average, and gave moments to 13 of 22 that have no magnetic order. Its competing phases and elements may have used any of our builds. Put on one zero, their energies agreed within 0.13 meV per atom in nine of ten, but about one magnetic run in fifty ended in another state."}, "notes": ["The moments are spins alone, and a site's is that within a sphere whose radius is about 0.4 of its atom's shortest bond.", "A label such as S1 counts that element's sites, in the structure's order.", "The values with spin–orbit coupling rest on a further run, with no atom moved and the spins started along c. All the others leave it out.", "Plain r²SCAN's moments in the antiferromagnetic metals that we tested were about right where the measured ones are large, but 1 to 2 μB too high where those are about 2 μB or less. Plain r²SCAN also gives moments, small or large, to many metals that have no magnetic order."], "caution": "Some of these results are doubtful; see the notes after them.", "values": {"magnetic_order": "antiferromagnetic", "kind_of_order_is_decided_in_this_method": true, "net_moment_μB_per_formula_unit": 0.0, "site_moments_μB": {"Cr": [2.8, -2.8], "Sn": [0.08, -0.08], "S1": [0.13, -0.13], "S2": [0.09, -0.09]}, "with_spin_orbit": {"sizes_of_spin_moments_μB": {"Cr": 2.8}}, "without_it_on_the_same_k_points": {"sizes_of_spin_moments_μB": {"Cr": 2.8}}, "list_of_orders": [{"order": "the ground state's order (spins opposed in none of the Cr–Cr pairs at 3.62 Å, all at 3.64 Å, none at 6.15 Å and none at 6.40 Å)", "energy_meV_per_magnetic_atom": -46}, {"order": "spins opposed in none of the Cr–Cr pairs at 3.62 Å, all at 3.64 Å, all at 6.15 Å and none at 6.40 Å", "energy_meV_per_magnetic_atom": -44}, {"order": "spins opposed in none of the Cr–Cr pairs at 3.62 Å, none at 3.64 Å, all at 6.15 Å and none at 6.40 Å", "energy_meV_per_magnetic_atom": -0.2}, {"order": "parallel spins", "energy_meV_per_magnetic_atom": 0}, {"order": "spins opposed in all of the Cr–Cr pairs at 3.62 Å, half at 3.64 Å, half at 6.15 Å and all at 6.40 Å", "energy_meV_per_magnetic_atom": 26}]}, "structure": {"cell": {"a": 6.424, "b": 3.635, "c": 8.727, "beta": 91.22}, "sites": [["Cr", "2e", 0.0759, 0.25, 0.1663], ["Sn", "2e", 0.4256, 0.25, 0.794], ["S", "2e", 0.0618, 0.25, 0.6862], ["S", "2e", 0.3759, 0.25, 0.338], ["S", "2e", 0.7718, 0.25, 0.9905]], "relaxed_in": "r²SCAN+rVV10", "starting_structure": "a calculated one from the Alexandria database"}, "ground_state": {"method": "r²SCAN+rVV10", "program": "dft", "energy_above_hull_meV_per_atom": 76}, "notes_on_the_results": {"notes": ["By their coarse meshes of k-points, the list's energies can be several meV off.", "Spins are opposed in all of the Cr–Cr pairs at 3.54 Å and in none at 3.64 Å. The spins form (001) layers 2.9 to 5.8 Å apart, two up and two down.", "This is the lowest state found from 11 collinear starts. The list's distances and energies, per Cr, are from rougher runs with fewer k-points, on the structure relaxed from parallel spins. With the two compared states relaxed and with the full k-points, this state lies 63 meV per Cr below parallel spins. The list leaves out further states, from +0.2 up.", "The ground state's bands, in r²SCAN+rVV10, touch or overlap only slightly, and that functional can close a real gap."]}}